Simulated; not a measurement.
{"formula": "Fe5IrSi2", "space_group": "P-4m2", "property": "Bader charges", "method": {"name": "r²SCAN, with Bader's analysis of the density", "program": "our DFT code", "known_error": "In our tests on over 100 crystals, our DFT code's and VASP's mean charges of an element differed by 0.01 e in the median, and by about 0.3 e at most, in perchlorates, where our DFT code's match a calculation with all the electrons."}, "notes": ["Sites are numbered by element in the order of the structure's list, and are given only where an element's atoms differ by 0.05 e or more.", "A Bader charge is not an oxidation state: in a salt it's usually smaller, and in an alloy it also counts how the atoms share the space.", "Our own script averages the atoms' charges, and gives any maximum of the density on a bond between two like atoms of a non-metal or metalloid to those atoms.", "Electrons between the atoms, as in an electride, count as an atom's unless the density has a maximum there.", "The values leave out spin–orbit coupling.", "The remaining notes are on the crystal's structure and ground state.", "r²SCAN puts the magnetic metals Cr, Fe and Co too low in energy beside many of their compounds, so one that has been made can seem unstable, most of all where that element is among its competing phases.", "r²SCAN can give a metal moments that are too large, or that the real one lacks, and can choose the wrong order."], "structure": {"cell": {"a": 4.045, "c": 5.697}, "sites": [["Fe", "1a", 0, 0, 0], ["Fe", "1b", 0.5, 0.5, 0], ["Fe", "1c", 0.5, 0.5, 0.5], ["Fe", "2g", 0, 0.5, 0.2327], ["Ir", "1d", 0, 0, 0.5], ["Si", "2g", 0, 0.5, 0.7551]], "relaxed_in": "r²SCAN", "starting_structure": "a calculated one from the Open Quantum Materials Database"}, "values": {"mean_charges_e": {"Fe": 0.18, "Ir": -1.48, "Si": 0.28}, "charges_of_unlike_sites_e": {"Fe1": 0.01, "Fe2": -0.05, "Fe3": 0.17, "Fe4": 0.4}, "mean_basin_volumes_Å3": {"Fe": 10.4, "Ir": 18.2, "Si": 11.4}}, "ground_state": {"method": "r²SCAN", "program": "our DFT code", "energy_above_hull_meV_per_atom": 11, "magnetic_order": "ferromagnetic"}, "run_times": {"this_property": ["Our DFT code, r²SCAN single point with Bader charges (8 atoms, 864 k-points, spin-polarised): 1.9 min on 4 vCPUs (AMD EPYC)."]}}